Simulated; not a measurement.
{"film": "Ti5Si3", "face": "Ti₅Si₃(0001)", "precursor": "TiCl4", "co_reactants": ["SiH3CH3"], "about": "A calculated cycle of thermal atomic layer deposition (ALD), in growth on one face of the film itself, so it says nothing of nucleation on another material. Its values are calculated, and use a measurement only where they say so. The precursor and the process may never have been tried, and volatility wasn't calculated. * marks an adsorbed species, (g) a gas and (s) a solid. Formulas show which atoms are joined, and no multiple bonds.", "caveat": "In rev-vdW-DF2's tests of this slab with Cl, CO and an adatom, a finer k-mesh than the energies' moved an energy of adsorption by up to 0.005 eV (0.2%), and more held layers by 0.08 eV (3.8%), where the percentages are of those energies' mean size. The moments lie in the slab's held underside, and the calculated crystal has none. They vary by a few μB a cell with the method and the k-mesh, at little cost in energy. r²SCAN+rVV10 would make the clean slab a stronger magnet, and 10 meV an atom lower than without spin, but that state isn't used.", "series": ["Thermal ALD on Ti₅Si₃(0001) with SiH3CH3, in which the metal's precursor changes", "Thermal ALD on Ti₅Si₃(0001) from TiCl4, in which the co-reactant changes", "Thermal ALD from TiCl4 and SiH3CH3, in which the film or its face changes"], "conditions": "TiCl4 at 10 Pa for 2 s, then SiH3CH3 at 100 Pa for 10 s, each followed by 5 s in vacuum.", "method": {"slab": "The slab was cut from the crystal at rev-vdW-DF2's lattice (a = 7.444, c = 5.105 Å), and is 7.7 Å thick, with its lowest 53% of atoms held and Si and Ti outermost. In rev-vdW-DF2 it had the lowest surface energy of 13 endings of 3 low-index faces that aren't polar, each in its smallest cell, at chemical potentials midway between those of the film's equilibria with its two neighbouring solids. It's a magnet in rev-vdW-DF2, with up to 0.3 μB on an atom, and the learned potentials that proposed its structures take no spin.", "dft": "Plane-wave PAW DFT in our DFT code. Each adsorbed fragment and each step was calculated alone on a slab about 11 to 14 Å wide. Learned potentials proposed poses and paths, and rev-vdW-DF2 gave the structures and the adsorbates' harmonic vibrations. r²SCAN+rVV10, optB88-vdW and RPBE are single points on those. optB88-vdW is close kin to rev-vdW-DF2, so their agreement shows little. RPBE has no dispersion, and can leave a molecule unbound on those structures, which acts as a false barrier to its landing, so its kinetics means little for bulky precursors. r²SCAN+rVV10 would make this slab a magnet, so for states with a moment it ran without spin, and rev-vdW-DF2's change with spin was added. ", "network": "The steps were listed by rule: the loss of each ligand, the scissions of small fragments, chosen transfers of H and of ligands, and the ways to volatile products. A step outside that list may be faster. A metal complex or silane that any of our cycles doses is taken only in the pose in which it lands, even where a step makes it on the face. Some have a form that is lower by 0.2 to about 2 eV, so such a step can be far too slow. No step here joins C* to C2*, which can matter. ", "rates": "Harmonic transition-state theory, on the adsorbates' own modes less a saddle's lowest, with those under 50 cm⁻¹ raised to that, and ideal gases with their full entropy. There's no tunnelling, and equivalent paths count once. Diffusion and a molecule's landing in its adsorbed state are assumed to have no barrier. An atom joins or leaves a solid, with no barrier, as a bare adatom. On a flat face a lone one usually lies well above the solid, so the last ligand may leave more easily at a real step or island. A metal atom can also do so with one of the face's O, as at a kink, and in a further run with one halogen. Either can give etching, which may or may not be real. Where DFT's layers of a compound film's own elements, or of Al or Zn, gather into islands, atoms also pass straight between those and the solids, which can speed etching as well as growth, though a step's values are a lone adatom's. Other atoms first have to leave theirs.", "simulation": "Our own mean-field rate equations, with 15 sites a nm² and nothing fitted to measurements, ran from the clean face for up to 100 cycles. Residues can go on building up for thousands, so even a growth that isn't marked as still changing may later fall, or stop. By-products never return, one with a metal, Si or B but no C or H leaves no faster than its vapour pressure in that functional allows (where it isn't also a reactant, and the calculated solids and 100 Pa of O2 can make it up; RPBE's is often many powers of ten above the others', and can give false etching), and the face keeps its structure. In a cycle, residues stay on top and block the face, and a solid that their chemical potentials favour is only noted. The precursor was also run by itself, on the steps that all its cycles on this face share, and once more with its metal's carbides, nitrides, oxides and phosphides free to grow and one atomic layer of the film within reach. Any carbon of its own can also become graphite, with no barrier, in a third such run, and in no other. In those three its own O, and its N except on a nitride, are crowded as its other fragments are. No other solid has a surface of its own, so the model can miss the growth of an oxide that ends a real window. The cycles ended sooner only where they repeated exactly, or were very slow to integrate. Any others are marked as still changing if their deposit varied by over 5% plus 0.005 atoms a nm² in the last 30, unless they swing. A swing's mean can depend on the time steps. The metal and each calculated compound of the film's two elements can grow, with no barrier to nucleation or to mixing, though a bare metal atom reaches a compound only through its pure solid, and one atomic layer of the earlier film can react in each cycle, or in the whole of a reactant's run by itself. Many windows rest on that depth. Si or B that nothing takes up stays adsorbed, so its dose limits itself by assumption. Bare foreign adatoms that are under 1e-20 a site name no solid, unless the face also holds islands of them, or bare carbon chains.", "crowding": "A fragment's binding weakens as in DFT's layers of it, or of one with the same two or more atoms other than H, and steeply beyond the densest, which a small cell can make too sharp for a large ligand. Any other, and NH3, is raised by the layer's spreading pressure times its van der Waals footprint, and if it's volatile by at most its binding. Any attraction in DFT's layers is left out, unless single atoms gather into islands. A gas with a calculated vapour pressure counts as volatile above 1e-4 Pa, a sharp switch that can itself start or stop the growth. Only this cycle's own layers lend their curves, so another cycle on this face may crowd the same fragment differently. A molecule that may lie on top of the layer takes almost no room, so one that evaporates slowly can pile up past a layer. A metal complex's saddle is raised as its reactants are, and any other by the mean of its two sides. There are no hydrogen bonds between unlike species, so NH3 and H2O are hindered too much. In 5678 of our rev-vdW-DF2 calculations of a fragment or a saddle in a layer of another, made after this rule was chosen, the mean rise was 0.52 eV, and 0.80 eV by this rule, whose mean error was 0.50 eV (77% of the rises' mean size). 40% of those layers were of O, CO, Cl or F, and 75% on pure metals. A full layer can jam, since a step's products need their whole size in it, which can give a false lack of growth. Growth can be very sensitive to those sizes: making one residue 7% smaller cut one cycle's a hundredfold, and giving fragments that differ only in H their own sizes, in place of one, moved some onsets by over 200 K, in several functionals alike. The model also assumes that H crowds only H, that bare metal atoms crowd only each other, that a co-reactant's own O, N, halogen, Si, B, Al or Zn species crowd only each other (but for O beside a halide or oxide precursor), and that all the rest crowd each other. In DFT's layers those groups do crowd each other. The assumption stands in for a real layer's defects and for reactions on top of it, so the groups' amounts can add up to more than a real face holds. One further run has a single group."}, "checks_against_measurements": ["This model missed our pass mark against published processes (70% of each outcome right, and temperatures within 50 K, better than guessing their median and 75% in order). So did an earlier version, whose cases guided its changes. It ran at its own doses, on flat faces, and is fitted to no case, but wasn't built blind to any. Growth counted, self-limited or not, at any temperature that the paper tried, unless one foreign solid stayed favoured. The figures are rev-vdW-DF2's. Its new cases are too few for a pass. Of 6 processes that grew the metal, it grew it in 3, but all of those are just old cases with one more dose. In 6 that grew an oxide or a nitride, it grew no metal, but nothing else either. For 7 precursors, its temperatures of decomposition were a mean 219 K from the published ones (42% of the absolute temperature; +162 K with its sign), or 120 K (23%; +40 K) if their carbon can become graphite, against 85 K for guessing their median. Many of the published ones are only upper bounds, and one is disputed. On the old cases, which are no test of the changes, it grew the metal in 19 of the 24 that did (RPBE in 4, and rev-vdW-DF2 in 2 if every adsorbate crowds every other), and wrongly in 3 of the 11 that didn't. It was off by 78 K (16%; +58 K) in 18 lowest reported temperatures of growth, against 47 K for guessing, and by 267 K (50%; +255 K) in 8 of decomposition, or 126 K (24%; +37 K) with graphite, against 86 K. Temperatures outside 50 to 650 °C count as those ends, and without graphite 9 of the 15 precursors didn't decompose below 650 °C. Most of the processes that grew the metal burn the ligands of Ru, Rh or Ir, and none confirms the model's growth from a chloride, or of a silicide or an aluminide.", "The model also missed our pass mark on published processes for Co, Cu, Ni, Pt, W and four nitrides, with no silicide or aluminide among them. They were listed beforehand, but the model was then changed after runs on closely related cycles, and a few weren't calculated. In rev-vdW-DF2 it grew the metal in 13 of 15 that did (7 if every adsorbate crowds every other, and 4 in RPBE), though two of those were only a Cu precursor's own decomposition. The count stayed at 13 until more of nitrogen's steps were added, which made it 14, but that came after these results had been seen, so the gain is no test. It grew the metal in just 2 of 12 more that had been set aside as poorer tests. It grew a conducting nitride in 2 of 10 that did, and only from 450 °C. Of 28 that gave an oxide, another nitride or nothing, it wrongly grew the conductor in 11 (4 with that crowding), and nothing in 14. With O₂ or O₃ as the only co-reactant, all 12 processes of Co, Cu, Ni and W really gave oxides, but it gave the metal in 7. It was off by a mean 122 K (23% of the absolute temperature; +89 K with its sign) in 11 lowest reported temperatures of growth, most of all on the nitrides, against 79 K for guessing their median. In 11 temperatures of decomposition, many only bounds and none on Cu or Ni, it was off by 264 K (51%; +264 K), or 135 K (26%; +84 K) with graphite, against 66 K. Those figures count as 650 °C the 2 that didn't grow below that, and the 7 that didn't decompose (1 with graphite).", "Against the tabulated enthalpies of 26 whole reactions of 12 precursors (halides, carbonyls and RuO₄), for each molecule of precursor, the mean absolute error was 1.57 eV (47% of the mean size) in rev-vdW-DF2, 1.59 (47%) in r²SCAN+rVV10, 1.94 (57%) in optB88-vdW and 1.76 (52%) in RPBE. Every one was too far uphill in every method, so the methods' spread doesn't show this error. VASP repeated three of them in all but RPBE, and was a further 0.05 to 0.36 eV uphill (2% to 13% of the error). In rev-vdW-DF2, 93 differences between them of over 0.3 eV (5.1 on average) were 15% off, and 95% had the right sign. So rev-vdW-DF2 missed our pass mark (0.5 eV and 15%). For 3 that burn two precursors' ligands, the mean absolute error was 5.53 eV (8.9% of the mean size) in rev-vdW-DF2, 4.46 (7.1%) in r²SCAN+rVV10, 5.67 (9.1%) in optB88-vdW and 4.88 (7.8%) in RPBE. So rev-vdW-DF2 missed our pass mark (the same).", "Against 15 barriers of small molecules on Ru, Rh, Ir and NiAl, derived from measurements (three are those of functionals that match molecular beams, one of them RPBE), the mean absolute error was 0.41 eV (46% of the mean size) in rev-vdW-DF2, 0.50 (55%) in r²SCAN+rVV10, 0.35 (39%) in optB88-vdW and 0.16 (18%) in RPBE. On average rev-vdW-DF2 put the 7 from the gas 0.56 eV (77%) too low, the 5 splittings on the surface 0.29 eV (31%) too low and the 3 recombinations 0.28 eV (22%) too high. In rev-vdW-DF2, 29 differences between them of over 0.2 eV (0.87 on average) were 58% off, and 86% had the right sign. So rev-vdW-DF2 missed our pass mark (0.2 eV and 25%, with differences under 50% off and 85% right in sign). RPBE met it. Trends between faces are barely tested. No measured case had a halogen, a precursor or a large ligand, or was on Mo or a silicide.", "Against 9 binding energies of H, O and small molecules on Ru, Rh and Ir, derived from measurements, the mean absolute error was 0.33 eV (29% of the mean size) in rev-vdW-DF2, 0.49 (43%) in r²SCAN+rVV10, 0.33 (29%) in optB88-vdW and 0.29 (25%) in RPBE. In rev-vdW-DF2, all of them were too strong. RPBE's error is mostly that of NH₃ and two alkanes, which it binds too weakly or not at all. In rev-vdW-DF2, 7 differences between them of over 0.2 eV (0.61 on average) were 25% off, and 100% had the right sign. So rev-vdW-DF2 missed our pass mark (0.2 eV and 25%, with differences under 50% off and 85% right in sign). Trends between faces are barely tested. No measured case had a halogen, a precursor or a large ligand, or was on Mo or a compound."], "this_network": {"fragments": 48, "steps": {"with a saddle": 59, "with no saddle on their lowest proposed path": 8, "with an estimated top": 6, "dropped, since a fragment of theirs falls apart by itself": 1}, "layers": 12}, "how_steps_are_given": "Each functional's list is the reaction energy and the barrier (electronic, in eV), and log10 of the rate constant per second at 200, 300 and 400 °C. All are for the bare face, and count from reactants that lie apart, so crowding changes them. A rate is the constant times each reactant's coverage, and a landing's is for one site at its dose's pressure. The bonds and the prefactor are rev-vdW-DF2's, and the prefactor goes with the electronic barrier at 300 °C. The lists of fastest steps rank only scissions, chosen transfers and desorption, and not additions or most other reverse steps, which may be faster.", "cycle": {"simulation": "rev-vdW-DF2's at 400 °C", "outcome": "no growth of Ti5Si3, with solid SiC favoured", "route": "A closed route for one unit of film, which doesn't run at any useful rate. It's pieced together from the commonest steps in any of that simulation's cycles, with a preference for taking up a co-reactant and for ordinary by-products.", "net": {"reaction": "5 TiCl4(g) + 13 SiH3CH3(g) → Ti5Si3(s) + 10 SiCl2(g) + 13/2 C2H4(g) + 26 H2(g)", "electronic energy, and free energy at 200, 300 and 400 °C with each gas at 1 bar, in eV": {"rev-vdW-DF2": [27.32, 10.66, 7.7, 4.7], "r²SCAN+rVV10": [32.54, 15.88, 12.91, 9.91], "optB88-vdW": [28.42, 11.76, 8.8, 5.79], "RPBE": [28.03, 11.37, 8.41, 5.4]}, "agreement": "The functionals agree on the sign at 300 °C, where they differ by up to 5.21 eV, or 55% of its mean size.", "by_other_methods": {"about": "Enthalpy at 298 K, partly from measurement. The gases and the solid's free atoms are in each method, in Gaussians, with rev-vdW-DF2's vibrations. The atoms condense by their elements' measured enthalpies of sublimation (CRC Handbook, 2000), and a compound forms from its elements in rev-vdW-DF2. It has no spin–orbit coupling, whose lowering of a heavy atom would put deposition further downhill. No rate or simulation uses it. Against the tabulated enthalpies of 12 reductions of gaseous halides and oxides by H₂, the mean absolute error was 0.46 eV (20% of the mean size) in ωB97M-V, 0.55 (23%) in ωB97M(2) and 0.35 (15%) in CCSD(T). So ωB97M-V missed our pass mark (0.5 eV and 15%). On the 26 reactions by which the slabs' methods were checked, the mean absolute error was 0.72 eV (21% of the mean size) in ωB97M-V, 0.85 (25%) in ωB97M(2) and 0.32 (9.4%) in CCSD(T). On the 3 that burn ligands, the mean absolute error was 1.68 eV (2.7% of the mean size) in ωB97M-V, 1.68 (2.7%) in ωB97M(2) and 0.32 (2.1%) in CCSD(T) (on the 1 that gave a value). No scored case had Rh or Ir.", "enthalpy_at_25_°C_eV": {"CCSD(T)": 24.94, "ωB97M-V": 21.96, "ωB97M(2)": 25.16}}}, "doses": [{"dose": "TiCl4", "sum": "5 TiCl4(g) + 13 Si* → Ti5Si3(s) + 10 SiCl2(g)", "steps": [{"step": "TiCl4(g) → TiCl4*", "times": "5", "rev-vdW-DF2": [-2.75, 0.0, 3.8, 3.7, 3.7], "r²SCAN+rVV10": [-2.92, 0.0, 3.8, 3.7, 3.7], "optB88-vdW": [-2.77, 0.0, 3.8, 3.7, 3.7], "RPBE": [-1.37, 0.0, 3.8, 3.7, 3.7]}, {"step": "TiCl4* → TiCl3* + Cl*, with no saddle by assumption", "times": "5", "note": "Many starts of TiCl4* fell apart as they relaxed on the learned potential PET-MAD, so the simulation lets it split and rejoin with no saddle, beside any path that has one. DFT didn't test that.", "reaction_energy_eV": {"rev-vdW-DF2": -2.29, "r²SCAN+rVV10": -2.37, "optB88-vdW": -2.17, "RPBE": -1.97}}, {"step": "TiCl3* → TiCl2* + Cl*", "times": "5", "rev-vdW-DF2": [-0.57, 0.37, 8.7, 9.4, 9.8], "r²SCAN+rVV10": [-0.56, 0.42, 8.2, 8.9, 9.5], "optB88-vdW": [-0.53, 0.37, 8.7, 9.4, 9.8], "RPBE": [-0.45, 0.43, 8.0, 8.8, 9.4], "bonds_at_the_saddle": "Ti–Cl 2.91 Å", "log10_prefactor": 12.6}, {"step": "TiCl2* → TiCl* + Cl*", "times": "5", "rev-vdW-DF2": [-0.51, 0.35, 9.0, 9.6, 10.1], "r²SCAN+rVV10": [-0.51, 0.39, 8.6, 9.3, 9.8], "optB88-vdW": [-0.47, 0.33, 9.1, 9.7, 10.2], "RPBE": [-0.37, 0.38, 8.7, 9.4, 9.8], "bonds_at_the_saddle": "Ti–Cl 2.83 Å", "log10_prefactor": 12.7}, {"step": "TiCl* → Ti* + Cl*", "times": "5", "rev-vdW-DF2": [-0.4, 0.46, 7.8, 8.6, 9.2], "r²SCAN+rVV10": [-0.39, 0.51, 7.3, 8.2, 8.9], "optB88-vdW": [-0.36, 0.46, 7.8, 8.6, 9.2], "RPBE": [-0.2, 0.54, 7.0, 8.0, 8.7], "bonds_at_the_saddle": "Ti–Cl 2.94 Å", "log10_prefactor": 12.7}, {"step": "Ti* → Ti(s)", "times": "5", "reaction_energy_eV": {"rev-vdW-DF2": 0.0, "r²SCAN+rVV10": -0.03, "optB88-vdW": -0.03, "RPBE": 0.03}}, {"step": "5/4 Ti(s) + Si* → 1/4 Ti5Si4(s)", "times": "4", "reaction_energy_eV": {"rev-vdW-DF2": -1.54, "r²SCAN+rVV10": -1.71, "optB88-vdW": -1.47, "RPBE": -1.63}}, {"step": "Ti5Si4(s) → Ti5Si3(s) + Si*", "reaction_energy_eV": {"rev-vdW-DF2": 0.73, "r²SCAN+rVV10": 0.78, "optB88-vdW": 0.71, "RPBE": 0.79}}, {"step": "Cl* + Si* → SiCl*", "times": "10", "rev-vdW-DF2": [1.47, 1.53, -2.9, -0.1, 1.9], "r²SCAN+rVV10": [1.6, 1.68, -4.5, -1.4, 0.8], "optB88-vdW": [1.46, 1.49, -2.5, 0.3, 2.2], "RPBE": [1.27, 1.33, -0.8, 1.6, 3.4], "bonds_at_the_saddle": "Si–Cl 2.59 Å", "log10_prefactor": 13.3}, {"step": "SiCl* + Cl* → SiCl2*", "times": "10", "rev-vdW-DF2": [0.86, 1.5, -3.2, -0.4, 1.5], "r²SCAN+rVV10": [0.87, 1.5, -3.3, -0.5, 1.5], "optB88-vdW": [0.82, 1.42, -2.3, 0.3, 2.1], "RPBE": [0.66, 1.11, 0.9, 3.0, 4.5], "bonds_at_the_saddle": "Si–Cl 3.13 Å", "log10_prefactor": 12.7}, {"step": "SiCl2* → SiCl2(g)", "times": "10", "rev-vdW-DF2": [3.59, 3.59, -19.8, -13.3, -8.8], "r²SCAN+rVV10": [3.9, 3.9, -23.1, -16.0, -11.1], "optB88-vdW": [3.53, 3.53, -19.1, -12.8, -8.3], "RPBE": [2.58, 2.58, -9.0, -4.4, -1.2], "log10_prefactor": 18.3}]}, {"dose": "SiH3CH3", "sum": "13 SiH3CH3(g) → 13/2 C2H4(g) + 26 H2(g) + 13 Si*", "steps": [{"step": "SiH3CH3(g) → SiH3CH3*", "times": "13", "rev-vdW-DF2": [-2.5, 0.0, 5.1, 5.0, 5.0], "r²SCAN+rVV10": [-2.66, 0.0, 5.1, 5.0, 5.0], "optB88-vdW": [-2.37, 0.0, 5.1, 5.0, 5.0], "RPBE": [-1.66, 0.0, 5.1, 5.0, 5.0]}, {"step": "SiH3CH3* → SiH2CH3* + H*", "times": "13", "rev-vdW-DF2": [-1.05, 0.43, 9.0, 9.7, 10.3], "r²SCAN+rVV10": [-1.11, 0.49, 8.3, 9.2, 9.8], "optB88-vdW": [-1.03, 0.43, 8.9, 9.7, 10.2], "RPBE": [-0.86, 0.49, 8.2, 9.1, 9.7], "bonds_at_the_saddle": "Si–H 2.81 Å", "log10_prefactor": 13.5}, {"step": "SiH2CH3* → SiHCH3* + H*", "times": "13", "rev-vdW-DF2": [-0.54, 0.66, 6.1, 7.3, 8.1], "r²SCAN+rVV10": [-0.56, 0.78, 4.9, 6.3, 7.2], "optB88-vdW": [-0.52, 0.69, 5.9, 7.1, 8.0], "RPBE": [-0.44, 0.83, 4.3, 5.8, 6.9], "bonds_at_the_saddle": "Si–H 1.97 Å", "log10_prefactor": 13.1}, {"step": "SiHCH3* → SiCH3* + H*", "times": "13", "rev-vdW-DF2": [-0.84, 0.35, 10.8, 11.4, 11.8], "r²SCAN+rVV10": [-0.88, 0.35, 10.8, 11.4, 11.9], "optB88-vdW": [-0.8, 0.38, 10.4, 11.1, 11.6], "RPBE": [-0.77, 0.2, 12.4, 12.7, 13.0], "bonds_at_the_saddle": "Si–H 2.14 Å", "log10_prefactor": 14.5}, {"step": "SiCH3* → CH3* + Si*", "times": "13", "rev-vdW-DF2": [-0.57, 1.09, 2.1, 4.1, 5.5], "r²SCAN+rVV10": [-0.6, 1.15, 1.5, 3.6, 5.1], "optB88-vdW": [-0.54, 1.03, 2.8, 4.7, 6.0], "RPBE": [-0.33, 1.07, 2.4, 4.3, 5.7], "bonds_at_the_saddle": "C–Si 2.85 Å", "log10_prefactor": 13.7}, {"step": "CH3* → CH2* + H*", "times": "13", "rev-vdW-DF2": [-0.64, 1.09, 3.4, 5.2, 6.5], "r²SCAN+rVV10": [-0.66, 1.12, 3.1, 4.9, 6.2], "optB88-vdW": [-0.59, 1.14, 2.8, 4.7, 6.1], "RPBE": [-0.45, 1.13, 2.9, 4.8, 6.1], "bonds_at_the_saddle": "C–H 1.54 Å", "log10_prefactor": 14.8}, {"step": "2 CH2* → C2H4*", "times": "13/2", "rev-vdW-DF2": [0.51, 1.75, -7.0, -3.7, -1.3], "r²SCAN+rVV10": [0.52, 1.85, -8.0, -4.5, -2.1], "optB88-vdW": [0.42, 1.67, -6.2, -3.0, -0.8], "RPBE": [0.17, 1.54, -4.8, -1.8, 0.2], "bonds_at_the_saddle": "C–C 2.28 Å", "log10_prefactor": 11.7}, {"step": "C2H4* → C2H4(g)", "times": "13/2", "rev-vdW-DF2": [1.95, 1.95, -3.6, 0.0, 2.5], "r²SCAN+rVV10": [2.11, 2.11, -5.4, -1.5, 1.2], "optB88-vdW": [1.86, 1.86, -2.7, 0.7, 3.1], "RPBE": [1.07, 1.07, 5.8, 7.7, 9.1], "log10_prefactor": 17.1}, {"step": "2 H* → H2*", "times": "26", "rev-vdW-DF2": [2.3, 2.41, -12.1, -7.6, -4.4], "r²SCAN+rVV10": [2.49, 2.59, -14.1, -9.2, -5.8], "optB88-vdW": [2.28, 2.4, -12.1, -7.5, -4.4], "RPBE": [2.16, 2.29, -10.9, -6.5, -3.5], "bonds_at_the_saddle": "H–H 0.84 Å", "log10_prefactor": 13.6}, {"step": "H2* → H2(g)", "times": "26", "rev-vdW-DF2": [0.38, 0.38, 10.9, 11.4, 11.8], "r²SCAN+rVV10": [0.42, 0.42, 10.5, 11.1, 11.5], "optB88-vdW": [0.36, 0.36, 11.2, 11.7, 12.0], "RPBE": [0.17, 0.17, 13.0, 13.1, 13.1], "log10_prefactor": 14.8}]}]}, "competing_reactions": {"fastest_steps_of_each_reactant_and_ligand": {"TiCl4*": [{"step": "TiCl4* → TiCl3* + Cl*", "rev-vdW-DF2": [-2.29, 0.05, 12.1, 12.1, 12.2], "r²SCAN+rVV10": [-2.37, 0.09, 11.6, 11.8, 11.9], "optB88-vdW": [-2.17, 0.1, 11.5, 11.6, 11.8], "RPBE": [-1.97, 0.12, 11.3, 11.6, 11.7], "bonds_at_the_saddle": "Ti–Cl 2.54 Å", "log10_prefactor": 12.6}, {"step": "TiCl4* + Si* → TiCl3* + SiCl*", "note": "Its top isn't a converged saddle, but is held where a learned potential's was.", "rev-vdW-DF2": [-0.82, 0.6, 6.6, 7.7, 8.5], "r²SCAN+rVV10": [-0.77, 0.75, 5.0, 6.4, 7.3], "optB88-vdW": [-0.72, 0.67, 5.8, 7.1, 8.0], "RPBE": [-0.7, 0.71, 5.5, 6.8, 7.7], "log10_prefactor": 13.0}, {"step": "TiCl4* + SiH3* → TiCl3* + SiH3Cl*", "rev-vdW-DF2": [-0.76, 0.63, 6.0, 7.2, 8.0], "r²SCAN+rVV10": [-0.8, 0.68, 5.5, 6.8, 7.7], "optB88-vdW": [-0.66, 0.65, 5.8, 7.0, 7.9], "RPBE": [-0.63, 0.81, 4.1, 5.6, 6.7], "bonds_at_the_saddle": "Ti–Cl 3.75 Å, Cl–Si 2.47 Å", "log10_prefactor": 12.8}, {"step": "TiCl4* → TiCl4(g)", "rev-vdW-DF2": [2.75, 2.75, -11.5, -6.6, -3.2], "r²SCAN+rVV10": [2.92, 2.92, -13.4, -8.1, -4.5], "optB88-vdW": [2.77, 2.77, -11.8, -6.8, -3.4], "RPBE": [1.37, 1.37, 3.1, 5.5, 7.1], "log10_prefactor": 17.6}], "SiH3CH3*": [{"step": "SiH3CH3* → SiH2CH3* + H*", "values": "as above"}, {"step": "SiH3CH3* → SiH3* + CH3*", "rev-vdW-DF2": [-0.6, 1.16, 1.1, 3.2, 4.7], "r²SCAN+rVV10": [-0.6, 1.26, 0.1, 2.3, 4.0], "optB88-vdW": [-0.57, 1.12, 1.5, 3.6, 5.0], "RPBE": [-0.27, 1.29, -0.2, 2.1, 3.8], "bonds_at_the_saddle": "C–Si 3.13 Å", "log10_prefactor": 13.4}, {"step": "SiH3CH3* → SiH3CH3(g)", "rev-vdW-DF2": [2.5, 2.5, -9.1, -4.6, -1.4], "r²SCAN+rVV10": [2.66, 2.66, -10.9, -6.0, -2.6], "optB88-vdW": [2.37, 2.37, -7.8, -3.5, -0.5], "RPBE": [1.66, 1.66, -0.2, 2.8, 4.9], "log10_prefactor": 17.4}]}, "the_precursor_alone": {"about": "One dose and purge of the precursor on the clean face at 400 °C, in rev-vdW-DF2's simulation.", "gases_given_off_less_taken_up_per_nm2": {"TiCl3(g)": 21, "TiCl4(g)": -18}, "left_on_each_nm2": {"TiCl3*": 2.9, "SiCl2*": 1.3, "Si*": 0.49, "Cl*": 0.051}, "doubt": "For its gases to leave at 400 °C, the model's crowding has to weaken their binding: TiCl3's by at least 1.8 eV. On a real face they may stay, or react in another way.", "one_of_its_routes": "1/21 Ti5Si3(s) + TiCl4(g) → 26/21 TiCl3(g) + 1/7 SiCl2*", "steps": [{"step": "TiCl4(g) → TiCl4*", "values": "as above"}, {"step": "TiCl4* → TiCl3* + Cl*, with no saddle by assumption", "values": "as above"}, {"step": "TiCl3* → TiCl3(g)", "times": "26/21", "rev-vdW-DF2": [4.34, 4.34, -27.5, -19.6, -14.1], "r²SCAN+rVV10": [4.35, 4.35, -27.6, -19.7, -14.2], "optB88-vdW": [4.25, 4.25, -26.5, -18.8, -13.4], "RPBE": [2.93, 2.93, -12.5, -7.3, -3.6], "log10_prefactor": 18.5}, {"step": "TiCl2* + Cl* → TiCl3*", "times": "5/21", "rev-vdW-DF2": [0.57, 0.94, 3.1, 4.8, 6.0], "r²SCAN+rVV10": [0.56, 0.98, 2.7, 4.5, 5.8], "optB88-vdW": [0.53, 0.9, 3.5, 5.2, 6.4], "RPBE": [0.45, 0.88, 3.7, 5.4, 6.5], "bonds_at_the_saddle": "Ti–Cl 2.91 Å", "log10_prefactor": 13.1}, {"step": "SiCl* + Cl* → SiCl2*", "times": "1/7", "values": "as above"}, {"step": "1/2 TiSi2(s) → 1/2 Ti(s) + Si*", "times": "10/21", "reaction_energy_eV": {"rev-vdW-DF2": 0.57, "r²SCAN+rVV10": 0.64, "optB88-vdW": 0.48, "RPBE": 0.68}}, {"step": "Ti(s) → Ti*", "times": "5/21", "reaction_energy_eV": {"rev-vdW-DF2": 0.0, "r²SCAN+rVV10": 0.03, "optB88-vdW": 0.03, "RPBE": -0.03}}, {"step": "Ti* + Cl* → TiCl*", "times": "5/21", "rev-vdW-DF2": [0.4, 0.86, 4.0, 5.6, 6.7], "r²SCAN+rVV10": [0.39, 0.9, 3.6, 5.3, 6.5], "optB88-vdW": [0.36, 0.82, 4.5, 6.0, 7.1], "RPBE": [0.2, 0.74, 5.3, 6.7, 7.6], "bonds_at_the_saddle": "Ti–Cl 2.94 Å", "log10_prefactor": 13.2}, {"step": "TiCl* + Cl* → TiCl2*", "times": "5/21", "rev-vdW-DF2": [0.51, 0.85, 4.0, 5.6, 6.7], "r²SCAN+rVV10": [0.51, 0.89, 3.6, 5.3, 6.4], "optB88-vdW": [0.47, 0.8, 4.6, 6.1, 7.1], "RPBE": [0.37, 0.74, 5.2, 6.6, 7.5], "bonds_at_the_saddle": "Ti–Cl 2.83 Å", "log10_prefactor": 13.1}, {"step": "Cl* + Si* → SiCl*", "times": "1/7", "values": "as above"}, {"step": "1/7 Ti5Si3(s) + Si* → 5/7 TiSi2(s)", "times": "1/3", "reaction_energy_eV": {"rev-vdW-DF2": -0.04, "r²SCAN+rVV10": -0.05, "optB88-vdW": 0.05, "RPBE": -0.16}}]}, "by_thermodynamics": {"about": "Each reactant's most favourable overall reaction by itself or with the film, whatever its rate, among the calculated solids and this network's gases, by rev-vdW-DF2's free energy at 300 °C.", "TiCl4": {"reaction": "4/5 Ti5Si3(s) + TiCl4(g) → 3/5 Ti5Si4(s) + 2 TiCl2(s)", "electronic energy, and free energy at 200, 300 and 400 °C with each gas at 1 bar, in eV": {"rev-vdW-DF2": [-1.48, -0.27, -0.03, 0.2], "r²SCAN+rVV10": [-1.61, -0.4, -0.16, 0.07], "optB88-vdW": [-1.72, -0.5, -0.27, -0.03], "RPBE": [0.61, 1.83, 2.06, 2.3]}, "agreement": "The functionals disagree on the sign at 300 °C, where they differ by up to 2.33 eV, or 370% of its mean size."}, "SiH3CH3": {"reaction": "21/5 Ti5Si3(s) + SiH3CH3(g) → 17/5 Ti5Si4(s) + 3 TiH2(s) + TiC(s)", "electronic energy, and free energy at 200, 300 and 400 °C with each gas at 1 bar, in eV": {"rev-vdW-DF2": [-4.46, -3.33, -3.07, -2.8], "r²SCAN+rVV10": [-4.53, -3.4, -3.13, -2.86], "optB88-vdW": [-4.53, -3.4, -3.14, -2.87], "RPBE": [-2.4, -1.27, -1.0, -0.74]}, "agreement": "The functionals agree on the sign at 300 °C, where they differ by up to 2.14 eV, or 83% of its mean size."}}, "decomposition_in_the_gas": {"method": "Single points in Gaussian bases in our DFT code, on PBE0-D3(BJ) structures, for the single steps that a search with the learned potential OrbMol-v2 found likeliest. Saddles have transition-state theory's rates, and bonds that break without one a ceiling, from rejoining at every collision. The rates are for 10 Pa of the vapour in 100 Pa of N2, and are forward ones alone, so less is lost where the products rejoin. Surfaces, chains and routes of several steps aren't counted, and can be far faster. Against 5 measured rates of silanes' and aluminium alkyls' eliminations at high pressure, the rates were off by a mean factor of 18.1 in ωB97M-V, 19.8 in PBE0-D3(BJ) and 86.0 in r²SCAN-D4. As free-energy barriers, in ωB97M-V, 8 differences between them of over 0.2 eV (0.68 on average) were 29% off, and 100% had the right sign. So ωB97M-V missed our pass mark (tenfold, with differences under 50% off and 85% right in sign). No transition metal's rate was checked, nor the slowing at low pressure. These rates aren't in the simulation.", "TiCl4": {"fastest_at_400_°C": "TiCl4 → TiCl3 + Cl", "log10 of a ceiling on the calculated channels' forward rate per second at 200, 300 and 400 °C": {"ωB97M-V": [-22.1, -15.8, -11.4], "PBE0-D3(BJ)": [-23.9, -17.2, -12.6], "r²SCAN-D4": [-27.6, -20.2, -15.1], "ωB97M(2)": [-24.8, -17.9, -13.2], "CCSD(T)": [-24.4, -17.6, -13.0]}}, "SiH3CH3": {"fastest_at_400_°C": "SiH3CH3 → SiHCH3 + H2", "doubts": ["This molecule is one of the check's. At 915 °C and high pressure, ωB97M-V's rate for single molecules is 1.8 times too slow."], "log10 of the calculated channels' forward rate per second at 200, 300 and 400 °C": {"ωB97M-V": [-14.1, -9.2, -5.7], "PBE0-D3(BJ)": [-12.9, -8.2, -4.9], "r²SCAN-D4": [-12.6, -7.9, -4.7], "ωB97M(2)": [-15.1, -10.0, -6.4], "CCSD(T)": [-14.6, -9.5, -6.0]}}}}, "simulated_growth": {"about": "Simulated every 25 °C. Growth is the metal's atoms a nm² in the last cycle, and counts from 0.15. It's unlimited, as in chemical vapour deposition, if it's over 30 or if a dose of the precursor by itself still deposits over a quarter as much after 200 to 1,900 s of it, on the shared steps, which lack any traps or routes that this cycle's add. That deposit may then still be changing, by tenfold or more. What one reactant deposits otherwise is named at about that share, and etching is a net loss of the metal. Such rates assume an endless supply of gas. Self-limited growth needn't be saturated, since the cycle may clear the residues that stop a reactant by itself. A window is where growth is self-limited, the metal's share of the deposit is within 9 at.% of the film's, the precursor doesn't go on depositing with its residues, and no foreign solid is named. One is named only if it's favoured at the end of every dose (in unlimited growth, of the precursor's), among the elements and the incomplete set of compounds, nearly all binary, that were calculated. The face also has to hold over one atom a nm² of each of its foreign elements, even if only in whole ligands, so a solid may be favoured within a window too. Of several, the one that gains most for each of its atoms is named, though another may be more stable. All four functionals put every checked deposition from a halide, a carbonyl or RuO4 too far uphill, by about half of its enthalpy's mean size, so a lack of growth, or etching, may be false even where they agree.", "doubt": "TiCl3 leaves as fast as its vapour pressure in the model allows at 225 °C in optB88-vdW. That rate is an upper bound, and the pressure can be several powers of ten off, so any etching, onset or end of growth there is unsure. Up to 400 °C the film is etched as TiCl3 in only some functionals (275 °C in RPBE), so that may be their error. Near or below the simulated amounts of C*, DFT's layers rebuild the face or react, so their saturation is unsure, and a real face may go on reacting.", "rev-vdW-DF2": {"outcomes": {"50 °C": "no growth of Ti5Si3, with solid TiCl3 favoured", "75 to 150 °C": "no growth of Ti5Si3", "175 °C": "no growth of Ti5Si3, with solid TiC favoured", "200 °C": "no growth of Ti5Si3", "225 to 250 °C": "no growth of Ti5Si3, with solid TiC favoured", "275 to 400 °C": "no growth of Ti5Si3, with solid SiC favoured", "425 to 550 °C": "no growth of Ti5Si3, with solid C favoured", "575 to 650 °C": "no growth of Ti5Si3, with solid SiC favoured"}, "°C": [100, 150, 200, 250, 300, 350, 400], "Ti in a cycle": [0, 0, 0, 0, 0, 0, 0], "Si in a cycle": [0, 0, 0.024, 0, 0, 0], "Ti from the precursor alone": [0, 0, 0, -0.013, -0.02, "etches all within reach", "etches all within reach"], "still_changing_in_the_last_cycle": "225 to 250 °C"}, "r²SCAN+rVV10": {"outcomes": {"50 to 100 °C": "no growth of Ti5Si3, with solid TiCl3 favoured", "125 to 175 °C": "no growth of Ti5Si3", "225 to 250 °C": "no growth of Ti5Si3", "275 to 300 °C": "no growth of Ti5Si3, with solid TiC favoured", "325 to 425 °C": "no growth of Ti5Si3, with solid SiC favoured", "450 to 550 °C": "no growth of Ti5Si3, with solid C favoured", "600 to 650 °C": "etching, with solid C favoured; a dose converts or removes nearly all of the main solid within reach, so the amounts may depend on that assumed depth"}, "°C": [100, 150, 200, 250, 300, 350, 400], "Ti in a cycle": [0, 0, 0, -0.0065, 0, 0, 0], "Si in a cycle": [0, 0, 0, 0, 0, 0, 0], "Ti from the precursor alone": [0, 0, 0, -0.02, -0.042, "etches all within reach", "etches all within reach"], "still_changing_in_the_last_cycle": "550 to 650 °C"}, "optB88-vdW": {"°C": [100, 150, 200, 250, 300, 350, 400], "Ti in a cycle": [0, 0, 0, 0, 0, 0, 0], "Si in a cycle": [0, 0, 0.018, 0, 0, 0, 0], "Ti from the precursor alone": [0, 0, 0, -0.046, -0.039, "etches all within reach", "etches all within reach"], "still_changing_in_the_last_cycle": "225 °C", "at_400_°C_where_the_cycles_give_no_growth": {"left_on_each_nm2": {"C*": 6.4, "C2*": 0.077}}}, "RPBE": {"°C": [100, 150, 200, 250, 300, 350, 400], "Ti in a cycle": [0, 0, -0.04, 0, 0], "Si in a cycle": [0, 0, -0.023, 0, 0], "Ti from the precursor alone": [0, 0, -0.03, "etches all within reach", "etches all within reach", "etches all within reach", "etches all within reach"], "still_changing_in_the_last_cycle": "200 to 225 and 300 °C", "at_400_°C_where_the_cycles_give_no_growth": {"left_on_each_nm2": {"C*": 2.2}}}, "rev-vdW-DF2, if every adsorbate crowds every other": {"50 to 200 °C": "no growth of Ti5Si3", "225 to 450 °C": "no growth of Ti5Si3, with solid TiC favoured", "475 to 525 °C": "etching, with solid TiC favoured", "550 to 600 °C": "etching; a dose converts or removes nearly all of the main solid within reach, so the amounts may depend on that assumed depth", "625 to 650 °C": "etching, with solid C favoured; a dose converts or removes nearly all of the main solid within reach, so the amounts may depend on that assumed depth"}}, "one_simulated_cycle": {"about": "Cycle 100 of rev-vdW-DF2's simulation at 400 °C, on each nm². Only the largest amounts are given.", "doses": [{"dose": "TiCl4", "gases_given_off_less_taken_up": {"TiCl3(g)": 0.021, "TiCl4(g)": -0.021, "SiCl2(g)": 0.01}, "left_after_its_purge": {"Si*": 17, "C*": 6.7, "H*": 2.1, "C2*": 0.56}, "change_in_solids": {}}, {"dose": "SiH3CH3", "gases_given_off_less_taken_up": {"H2(g)": 0.02, "SiH3CH3(g)": -0.01}, "left_after_its_purge": {"Si*": 17, "C*": 6.7, "H*": 2.1, "C2*": 0.56}, "change_in_solids": {}}]}, "simulated_window_up_to_400_°C": {"rev-vdW-DF2": "none", "r²SCAN+rVV10": "none", "optB88-vdW": "none", "RPBE": "none", "agreement": "No functional has one.", "rev-vdW-DF2, if every adsorbate crowds every other": "none", "rev-vdW-DF2, if a metal atom can join or leave the film with one halogen, as at a kink": "none"}}